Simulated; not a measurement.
{"formula": "Os2Al3", "space_group": "I4/mmm", "property": "surface energy and work function", "of": {"face": "(0 0 1)", "termination": "Al, with Os at 1.26 Å beneath it as cut"}, "method": {"name": "r²SCAN on a slab", "program": "dft", "known_error": "In our r²SCAN tests, work functions were 0.2 eV too low on average and up to 0.7 (37 faces of 16 crystals), and five elements' mean surface energies within 21% of measurement; compounds' are untested."}, "notes": ["The surface stress is rough: in our test on one face of a metal, it went from 0.8 to 1.9 N/m with the mesh and the thickness.", "The cut breaks 41.5 Al–Al (2.68 Å) and 20.7 Os–Al (2.80 Å) bonds per nm², for the two new faces together.", "The slab is bare and stoichiometric. A learned potential (PET-OMat) chose its cut and starting positions, from which r²SCAN relaxed it. A reconstruction may have been missed, and no other thickness was tried.", "The values leave out spin–orbit coupling."], "values": {"surface_energy_J_per_m2": 1.53, "work_function_eV": 3.22, "tensile_surface_stress_averaged_over_directions_N_per_m": 2.5, "outer_atoms_move_out_from_slab_middle_A": {"Al": -0.08}}, "structure": {"cell": {"a": 3.106, "c": 14.168}, "sites": [["Os", "4e", 0, 0, 0.3933], ["Al", "2a", 0, 0, 0], ["Al", "4e", 0, 0, 0.1958]], "relaxed_in": "r²SCAN", "starting_structure": "a calculated one from the Materials Project", "slab": {"atoms": 10, "thickness_A": 14.2, "surface_cell": {"a": 3.11, "b": 3.11, "gamma": 90.0}}}, "ground_state": {"method": "r²SCAN", "program": "dft", "energy_above_hull_meV_per_atom": 12, "magnetic_order": "none"}, "notes_on_the_results": {"notes": ["The remaining notes are on the crystal's structure and ground state.", "Spin–orbit coupling takes the ground state's density of states at the Fermi level from 0.29 to 0.36 per eV per atom."]}, "run_times": {"this_property": ["The learned potential PET-OMat, first guess at the structure, which DFT may not use (5 atoms): 9 s on 4 vCPUs (AMD EPYC).", "The learned potential PET-OMat, screening and relaxations of candidate slabs, 3 runs (at most 112 atoms): from 41 s (1 face) to 2.1 min (14 faces) on 16 vCPUs (AMD EPYC), summing to 3.5 min.", "r²SCAN relaxation in a fixed cell, 4 runs (cell with vacuum): from 7 s (10 atoms, 144 k-points, 4 steps) to 53 s (50 atoms, 30 k-points, 8 steps) on 16 vCPUs (AMD EPYC), summing to 2.1 min.", "r²SCAN single point, 4 runs: from 13 s (10 atoms, 324 k-points, cell with vacuum) to 33 s (5 atoms, 3,240 k-points) on 4 vCPUs, summing to 1.8 min.", "r²SCAN single point, 4 runs: from 22 s (10 atoms, 1,584 k-points) to 95 s (50 atoms, 72 k-points, cell with vacuum) on 16 vCPUs, summing to 4.3 min.", "Together these used 2.8 vCPU-hours.", "These runs were for 4 cuts of its faces together."]}}